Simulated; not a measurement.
{"formula": "BaY2PtO5", "space_group": "P4/mbm", "property": "surface energy and band edges", "of": {"face": "(0 0 1)", "terminations": ["half a plane of O, with Y2O at 1.40 Å beneath it as cut", "half a plane of O, with BaPt at 1.54 Å beneath it as cut"]}, "method": {"name": "r²SCAN on a slab, with HSE06 for the band edges that are marked so", "program": "dft", "known_error": "In our tests on ten faces, ionisation energies were on average 0.4 eV off in HSE06 and 0.8 in r²SCAN, and up to 1.1 and 1.7 too low (MgO), and seven faces' affinities 0.3 and 0.4 eV off on average, and up to 0.9 and 1.2; the surface energy is untested."}, "notes": ["The band edges are the crystal's own, and leave out the face's states in the gap, which either side may hold.", "The cut leaves half of one plane on each side, and a face that ends in a whole plane can have very different values.", "The cut breaks 14.0 Ba–O (2.94 to 2.96 Å), 14.0 Y–O (2.22 to 2.50 Å) and 4.7 Pt–O (2.01 Å) bonds per nm², for the two new faces together.", "The slab's two sides differ, so its energy and stress are their means, and any pair of numbers is in the order of the terminations.", "The slab is bare and stoichiometric. A learned potential (PET-OMat) chose its cut and starting positions, from which r²SCAN relaxed it, with its middle held. A reconstruction may have been missed.", "The remaining notes are on the crystal's structure and ground state.", "In our tests on compounds of Rh, Ir, Pd, Pt or Au with oxygen or a halogen, the gap in r²SCAN was typically 30 to 50% narrower than HSE06's, which may itself be too wide.", "With spin–orbit coupling a gap in r²SCAN is usually too narrow, so it needn't be nearer the real one than the gap without."], "caution": "Some of these results are doubtful; see the notes after them.", "structure": {"cell": {"a": 6.542, "c": 5.887}, "sites": [["Ba", "2a", 0, 0, 0], ["Y", "4h", 0.1743, 0.6743, 0.5], ["Pt", "2d", 0, 0.5, 0], ["O", "2b", 0, 0, 0.5], ["O", "8k", 0.3606, 0.8606, 0.2616]], "relaxed_in": "r²SCAN", "starting_structure": "a calculated one from the Alexandria database", "slab": {"atoms": 108, "thickness_A": 17.7, "surface_cell": {"a": 6.54, "b": 13.08, "gamma": 90.0}}}, "values": {"mean_surface_energy_J_per_m2": 1.48, "ionisation_energy_eV": [5.84, 4.56], "electron_affinity_eV": [2.73, 1.45], "ionisation_energy_hse06_eV": [6.61, 5.29], "electron_affinity_hse06_eV": [2.55, 1.23], "empty_surface_states_below_conduction_bottom_eV": 1.8, "mean_tensile_surface_stress_averaged_over_directions_N_per_m": 0.0, "outer_atoms_move_out_from_slab_middle_A": [{"O": -0.35}, {"O": 0.19}]}, "ground_state": {"method": "r²SCAN", "program": "dft", "energy_above_hull_meV_per_atom": 8, "magnetic_order": "none"}, "notes_on_the_results": {"notes": ["Relaxing doubles the face's cell.", "It moves O atoms by up to 2.0 Å, so the values are of a face that has rearranged, and may no longer end as it was cut.", "The values leave out spin–orbit coupling, which takes the crystal's gap from 3.11 to 2.92 eV, and can move both band edges."]}, "run_times": {"this_property": ["The learned potential PET-OMat, first guess at the structure, which DFT may not use (18 atoms): 7 s on 4 vCPUs (Intel Xeon).", "The learned potential PET-OMat, screening and relaxations of candidate slabs, 3 runs (at most 128 atoms): from 1.7 min (1 face) to 6.7 min (12 faces) on 16 vCPUs, summing to 11 min.", "r²SCAN relaxation in a fixed cell, 6 runs (6 k-points, cell with vacuum): from 52 s (54 atoms, 7 steps) to 4.3 min (108 atoms, 7 steps) on 16 vCPUs, summing to 13 min.", "r²SCAN single point, 8 runs (cell with vacuum): from 12 s (72 atoms, 4 k-points) to 2.5 min (108 atoms, 8 k-points) on 16 vCPUs, summing to 10 min.", "r²SCAN single point, 5 runs: from 24 s (18 atoms, 72 k-points) to 75 s (72 atoms, 2 k-points, cell with vacuum) on 4 vCPUs (Intel Xeon), summing to 4.2 min.", "r²SCAN single point with band energies, 3 runs (cell with vacuum): from 3.8 min (90 atoms, 12 k-points, bands at 16 k-points) to 4.6 min (108 atoms, 8 k-points, bands at 14 k-points) on 16 vCPUs (Intel Xeon), summing to 12 min.", "r²SCAN single point with band energies, 2 runs (18 atoms, 36 k-points, bands at 1 k-point): 12 to 13 s each on 4 vCPUs (Intel Xeon).", "HSE06 single point with band energies (18 atoms, 36 k-points, bands at 7 k-points): 19 s on 16 vCPUs (Intel Xeon).", "HSE06 single point, 3 runs (cell with vacuum): from 92 s (54 atoms, 4 k-points) to 3.6 min (72 atoms, 4 k-points) on 16 vCPUs (Intel Xeon), summing to 7.0 min.", "Together these used 15 vCPU-hours.", "These runs were for 3 cuts of its faces together."]}}